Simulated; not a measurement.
{"formula": "YNiCu3", "space_group": "Cmcm", "property": "Bader charges", "method": {"name": "r²SCAN, with Bader's analysis of the density", "program": "our DFT code", "known_error": "In our tests on over 100 crystals, our DFT code's and VASP's mean charges of an element differed by 0.01 e in the median, and by about 0.3 e at most, in perchlorates, where our DFT code's match a calculation with all the electrons."}, "notes": ["Sites are numbered by element in the order of the structure's list, and are given only where an element's atoms differ by 0.05 e or more.", "A Bader charge is not an oxidation state: in a salt it's usually smaller, and in an alloy it also counts how the atoms share the space.", "Our own script averages the atoms' charges, and gives any maximum of the density on a bond between two like atoms of a non-metal or metalloid to those atoms.", "Electrons between the atoms, as in an electride, count as an atom's unless the density has a maximum there."], "structure": {"cell": {"a": 5.275, "b": 11.695, "c": 4.798}, "sites": [["Y", "4c", 0, 0.3933, 0.25], ["Ni", "4a", 0, 0, 0], ["Cu", "4c", 0, 0.8132, 0.25], ["Cu", "8g", 0.23, 0.1482, 0.25]], "relaxed_in": "r²SCAN", "starting_structure": "a calculated one from the Alexandria database"}, "values": {"mean_charges_e": {"Y": 1.67, "Ni": -0.41, "Cu": -0.42}, "charges_of_unlike_sites_e": {"Cu1": -0.35, "Cu2": -0.46}, "mean_basin_volumes_Å3": {"Y": 15.0, "Ni": 13.8, "Cu": 15.1}}, "ground_state": {"method": "r²SCAN", "program": "our DFT code", "energy_above_hull_meV_per_atom": 99, "magnetic_order": "none"}, "run_times": {"this_property": ["Our DFT code, r²SCAN single point with Bader charges (10 atoms, 720 k-points): 61 s on 4 vCPUs (Intel Xeon)."]}}